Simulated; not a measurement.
{"formula": "AuIn5Se8", "space_group": "P-42m", "property": "band gap under pressure", "method": {"name": "r²SCAN+rVV10, from cells of slightly less and more volume with the shape and atoms relaxed, at 0 K", "program": "dft", "known_error": "In our tests of r²SCAN on nine mostly stiff crystals without moments, the gap's dE/d ln V was on average 1.0 eV from the measured one and its dE/dP 7 meV per GPa, though a soft crystal's error per GPa can be many times that."}, "notes": ["The slopes leave out spin–orbit coupling, which can change them."], "caution": "Some of these results are doubtful; see the notes after them.", "structure": {"cell": {"a": 5.794, "c": 11.662}, "sites": [["Au", "1a", 0, 0, 0], ["In", "1b", 0.5, 0.5, 0.5], ["In", "4m", 0, 0.5, 0.2433], ["Se", "4n", 0.2245, 0.2245, 0.3875], ["Se", "4n", 0.2757, 0.2757, 0.8876]], "relaxed_in": "r²SCAN+rVV10", "starting_structure": "a calculated one, made by putting other elements into a structure from the Materials Project or the Crystallography Open Database and relaxing it with the learned potential PET-OMat"}, "values": {"gap_slope_with_pressure_meV_per_GPa": 30.7, "gap_slope_with_log_volume_eV": -1.09, "least_direct_gap_slope_with_log_volume_eV": -0.61, "hydrostatic_bulk_modulus_GPa": 35.5}, "ground_state": {"method": "r²SCAN+rVV10", "program": "dft", "energy_above_hull_meV_per_atom": 26, "band_gap_eV": 0.41, "band_gap_with_spin_orbit_eV": 0.38, "magnetic_order": "none"}, "notes_on_the_results": {"notes": ["With 2% less and more volume (steps of 0.02 in ln V), and the shape and atoms relaxed, the pressure changes by +0.75 and −0.67 GPa, which is a bulk modulus of 35.5 GPa. Each 1% of volume changes a by 0.27% and c by 0.45%.", "The r²SCAN+rVV10 gap changes by +22 meV when squeezed and by −22 meV when stretched, so dE/d ln V is −1.09 eV and dE/dP is 30.7 meV per GPa.", "The least direct gap changes by +13 meV when squeezed and by −12 meV when stretched, so its dE/d ln V is −0.61 eV and its dE/dP is 17.1 meV per GPa.", "Its elastic constants didn't settle whether the structure is mechanically stable, and these results are for it with its symmetry kept.", "A slope of under 1 eV in the volume is within the method's error, so even its sign is unsure.", "The remaining notes are on the crystal's structure and ground state.", "In r²SCAN+rVV10, a gap as narrow as this crystal's is often half the real one, or less."]}, "run_times": {"this_property": ["r²SCAN+rVV10 relaxation in a fixed cell, 5 runs (14 atoms, 100 k-points): from 17 s (2 steps) to 27 s (4 steps) on 16 vCPUs (AMD EPYC), summing to 1.8 min.", "r²SCAN+rVV10 single point with band energies, 3 runs (14 atoms, 64 k-points, bands at 47 k-points): 15 to 18 s each on 16 vCPUs (AMD EPYC), summing to 50 s.", "Together these used 43 vCPU-minutes."]}}